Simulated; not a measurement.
{"formula": "Na3Sn2ClF6", "space_group": "R-3c", "property": "the gap and the moments in a hybrid functional", "method": {"name": "a hybrid functional, starting from the crystal as relaxed in r²SCAN", "program": "dft", "settings": {"hybrid": "PBE0"}, "run_in": "PBE0", "as_run": ["The DFT code calculated the crystal as relaxed in r²SCAN, with no atom moved, in PBE0, which has 25% exact exchange at every range, with the rest of exchange and correlation from PBE."], "in_general": "Bands and any moments are made self-consistent in the hybrid from the ground state's magnetic order, with atoms held and without spin–orbit coupling. The less a crystal screens, the more exact exchange it needs. In our tests against 125 nonmagnetic solids' measured gaps, HSE06 was mostly nearer where PBE0 gave under 5 eV, which averaged 0.5 too wide. PBE0 was nearer above. Beyond 6.5 eV both fell short. The DFT code gives the levels and the moments, and our own scripts find the band edges among them."}, "notes": ["The DFT code calculated the crystal as relaxed in r²SCAN, with no atom moved, in PBE0, which has 25% exact exchange at every range, with the rest of exchange and correlation from PBE."], "values": {"band_gap_by_PBE0_in_eV": 4.93}, "structure": {"cell": {"a": 5.722, "c": 42.993}, "sites": [["Na", "6b", 0, 0, 0], ["Na", "12c", 0, 0, 0.1844], ["Sn", "12c", 0, 0, 0.1081], ["Cl", "6a", 0, 0, 0.25], ["F", "36f", 0.0434, 0.418, 0.3069]], "relaxed_in": "r²SCAN", "starting_structure": "a calculated one from the Materials Cloud three-dimensional crystals database, as copied in the data set Massive Atomic Diversity"}, "notes_on_the_results": {"notes": ["Band gap (PBE0): 4.93 eV, indirect, from the zone-boundary point k = (0, 0.5, 1) to a point near k = (0.32, 0.33, 1.12). The least direct gap is 5.17 eV, at a point near k = (0.27, 0.37, 0.93). r²SCAN's own gap is 3.66 eV, and its least direct gap is 3.88 eV. Here k is in the reciprocal axes of the conventional cell."]}, "run_times": {"this_calculation": ["PBE0 single point with band energies (24 atoms, 16 k-points, bands at 4 k-points): 35 s on 16 vCPUs (AMD EPYC)."]}}